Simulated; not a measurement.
{"formula": "Ba2AuAl", "space_group": "R3m", "property": "one free layer's structure and bands, and the energy to peel it off the crystal", "method": {"name": "r²SCAN+rVV10", "program": "dft", "known_error": "In our tests its exfoliation energies lay within the wide scatter of measurements for three crystals and 35% under the one measurement for a fourth, and of gapless layers only graphene has been compared, whose work function it put 0.3 eV too low."}, "notes": ["Energies are for each Å² that the layer has in the crystal.", "The layer's values leave out spin–orbit coupling.", "The layer was relaxed with about 14 Å of vacuum between its images, keeping its symmetry, and wasn't tested for distortions or unstable vibrations. Its cell is converged to about 0.3% by its stress, with any steps made between relaxations in fixed cells.", "The space group and the ground state are the bulk crystal's, as are the sizes of the errors in the later notes, though their warnings about the method hold for the layer too."], "caution": "Some of these results are doubtful; see the notes after them.", "values": {"exfoliation_energy_meV_per_Å2": 29.3, "exfoliation_energy_meV_per_atom": 134, "layer_band_gap_eV": 0.0, "layer_states_at_fermi_level_per_eV_per_atom": 0.2, "layer_band_overlap_eV": 0.2, "layer_work_function_eV": 2.4, "layer_magnetic_order": null, "layer_thickness_between_outermost_nuclei_Å": 4.16, "layer_strain_when_freed_percent": 2.0, "layer_spacing_in_the_crystal_Å": 8.76, "shortest_contact_between_layers_Å": 5.08}, "structure": {"free_layer": {"layer_group_in_its_standard_setting": "p-6m2", "cell": {"a": 4.683, "b": 4.683, "gamma": 120.0}, "columns": ["element", "x", "y", "height_Å"], "atoms": [["Ba", 0.0, 0.0, -2.082], ["Ba", 0.0, 0.0, 2.082], ["Au", 0.3333, 0.6667, 0.0], ["Al", 0.6667, 0.3333, 0.0]], "relaxed_in": "r²SCAN+rVV10"}, "bulk_crystal": {"cell": {"a": 4.592, "c": 26.294}, "sites": [["Ba", "3a", 0, 0, 0], ["Ba", "3a", 0, 0, 0.1687], ["Au", "3a", 0, 0, 0.4176], ["Al", "3a", 0, 0, 0.7513]], "relaxed_in": "r²SCAN+rVV10", "starting_structure": "a calculated one from the Alexandria database"}}, "ground_state": {"method": "r²SCAN+rVV10", "program": "dft", "energy_above_hull_meV_per_atom": 53, "magnetic_order": "ferromagnetic", "kind_of_order_is_decided_in_this_method": false}, "notes_on_the_results": {"notes": ["Those differ slightly, which adds to the error of any difference between the runs, and can by itself fail a check.", "The layer's bands overlap only slightly, and the method makes gaps too narrow, so the real layer may have one.", "The crystal's moments died in the free layer, and its values are without them. But its runs passed through a lower state on the way, so it may well be magnetic, and no order is given.", "The shortest contact between the crystal's layers is Ba–Ba, which may be partly a chemical bond, unlike those in the van der Waals crystals of our tests.", "The remaining notes are on the crystal's structure and ground state.", "The magnetic order is undecided, since no order with opposed spins was tried. DFT often gives a metal weak moments that the real one lacks, so this one's may not be real."]}, "run_times": {"this_property": ["r²SCAN+rVV10 single point, 2 runs (4 atoms, 1,152 k-points, spin-polarised): 33 to 56 s each on 16 vCPUs (AMD EPYC).", "r²SCAN+rVV10 single point, 5 runs (4 atoms, 144 k-points, cell with vacuum): from 20 s to 2.8 min (spin-polarised) on 4 vCPUs (AMD EPYC), summing to 9.5 min.", "r²SCAN+rVV10 relaxation in a fixed cell (4 atoms, 144 k-points, spin-polarised, cell with vacuum, 4 steps): 95 s on 16 vCPUs (AMD EPYC).", "r²SCAN+rVV10 relaxation in a fixed cell, 2 runs (4 atoms, 144 k-points, cell with vacuum, 3 steps): 35 to 42 s each on 4 vCPUs (AMD EPYC).", "r²SCAN+rVV10 single point with band energies, 3 runs (4 atoms, 144 k-points, cell with vacuum): from 24 s (bands at 45 k-points) to 27 s (bands at 78 k-points) on 4 vCPUs (AMD EPYC), summing to 75 s.", "r²SCAN+rVV10 single point with band energies (4 atoms, 144 k-points, bands at 218 k-points, cell with vacuum): 21 s on 16 vCPUs (AMD EPYC).", "Together these used 1.7 vCPU-hours."]}}